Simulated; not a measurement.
{"formula": "ZnSc2S4", "space_group": "Fd-3m", "property": "relaxed structure and ground state", "method": {"name": "LAK", "program": "VASP 6.6.1", "in_general": "The crystal is relaxed with density functional theory in VASP, a plane-wave PAW code, using LAK, a meta-GGA functional, with spin. DFT starts from a learned potential's guess (PET-MAD or PET-OMat) where that lies near the starting structure, and from the starting structure too where the guess goes far. A few collinear magnetic orders are tried wherever a moment survives, and the relaxation keeps the starting symmetry unless such an order lowers it. All this is at 0 K, for perfectly ordered crystals, without zero-point energy, spin–orbit coupling, a Hubbard U or long-range dispersion forces. VASP gives the energies, forces and stresses, and our own optimiser moves the atoms and the cell, with the stress corrected for the finite cutoff."}, "structure": {"origin_choice": 2, "cell": {"a": 10.584}, "sites": [["Zn", "8a", 0.125, 0.125, 0.125], ["Sc", "16d", 0.5, 0.5, 0.5], ["S", "32e", 0.2551, 0.2551, 0.2551]], "relaxed_in": "LAK", "starting_structure": "a calculated one from the Materials Project", "before_relaxation": {"space_group": "Fd-3m", "origin_choice": 2, "cell": {"a": 10.5}, "sites": [["Zn", "8a", 0.125, 0.125, 0.125], ["Sc", "16d", 0.5, 0.5, 0.5], ["S", "32e", 0.2544, 0.2544, 0.2544]]}}, "values": {"volume_Å3_per_atom": 21.17, "density_g_per_cm3": 3.18, "formation_energy_eV_per_atom": -1.867, "band_gap_eV": 1.29, "least_direct_gap_eV": 1.29, "magnetic_order": "none"}, "notes_on_the_results": {"notes": ["Relaxed ZnSc₂S₄: space group Fd-3m, 14 atoms in the primitive cell, 21.17 Å³ per atom, 3.18 g/cm³", "Neighbours: Zn has 4 S at 2.38 Å [ZnS₄ tetrahedron]. Sc has 6 S at 2.59 Å [ScS₆ octahedron]. S has 1 Zn at 2.38 Å and 3 Sc at 2.59 Å. The shortest Sc–Sc distance is 3.74 Å.", "Formation energy: −1.867 eV per atom, from hcp Zn (space group P6_3/mmc), hcp Sc (space group P6_3/mmc, ferromagnetic in LAK, unlike the real metal) and orthorhombic S₈ (space group Fddd).", "Magnetism: no moments survive from a start with parallel spins.", "Band gap (LAK): 1.29 eV, direct, at Γ."]}, "run_times": {"this_calculation": ["VASP, LAK single point, 2 runs (14 atoms): 3.1 min (16 k-points, spin-polarised, light settings) and 3.2 min (4×4×4 k-mesh) on 4 vCPUs.", "The learned potential PET-OMat, finite-difference Hessian to precondition DFT's relaxation (14 atoms): 9 s on 4 vCPUs (AMD EPYC).", "VASP, LAK relaxation (14 atoms, 16 k-points, 3 steps): 4.3 min on 4 vCPUs (Intel Xeon).", "VASP, LAK single point with band energies (14 atoms, 3×3×3 k-mesh, bands at 22 k-points): 7.3 min on 4 vCPUs (Intel Xeon).", "Together these used 73 vCPU-minutes."]}}